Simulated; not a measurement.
{"material": "K₀.₅Ag₀.₅NbO₃/Ba₀.₅Sr₀.₅Sn₀.₂₅Ti₀.₇₅O₃ on Ba₀.₅Sr₀.₅Sn₀.₂₅Ti₀.₇₅O₃(001)", "family": "junctions of perovskite oxides", "design": {"substrate": "Ba0.5Sr0.5Sn0.25Ti0.75O3", "face": "001", "first": "K0.5Ag0.5NbO3", "second": "Ba0.5Sr0.5Sn0.25Ti0.75O3"}, "junction": "K₀.₅Ag₀.₅NbO₃/Ba₀.₅Sr₀.₅Sn₀.₂₅Ti₀.₇₅O₃ on Ba₀.₅Sr₀.₅Sn₀.₂₅Ti₀.₇₅O₃(001)", "structure": "perovskite", "substrate": "Ba₀.₅Sr₀.₅Sn₀.₂₅Ti₀.₇₅O₃", "face": "(001)", "method": {"program": "dft", "version": "0.2.0 for most permittivities and relaxations of superlattices", "settings": "PAW at 520 eV. Each layer is relaxed in r²SCAN as a strained bulk crystal. Its band edges are those of a dielectric-dependent hybrid, which is PBE0 with its share of exact exchange set once to the inverse of the layer's electronic permittivity in r²SCAN. r²SCAN adds the shifts from a finer k-mesh and from spin–orbit coupling. The potentials at the atoms of an r²SCAN superlattice line up the two layers, whose middles are held while the interfaces relax, and the barriers are the mean of its two interfaces'."}, "check_against_measurements": {"summary": "The barrier for holes was compared with five measured junctions (Schafranek et al., 2011; Treske et al., 2015; Baniecki et al., 2017; Kim et al., 2019; Hoffmann et al., 2026), which are too few for a verdict. Two of the five are photoemission values that their authors think 0.3 and 0.4 eV too small, and two more junctions were left out since laboratories disagree. Its mean error was 0.58 eV in a value, more than the measured values' mean size of 0.34 eV, and 0.43 eV in a change between two junctions, which beats predicting no change (0.73 eV) only through one of the five. Two barriers calculated as 1.1 eV were measured as 0.16 and 0.30 eV, and one calculated as −0.54 eV as 0.15 eV. HSE06, which hadn't been chosen beforehand, did better on the same five, with 0.37 eV in a value and 0.16 eV in a change. The barrier for electrons did worse than predicting no change, with a mean error of 1.2 eV on six junctions, whose values were derived from valence offsets and gaps, or from tunnelling fits that their authors call underestimates (Kim et al., 2017 and 2019; Cho et al., 2021). Alloys and the gaps are unchecked.", "properties": {"barrier for holes": {"bar": "missed, with too few cases, an error in a change of 0.43 eV, against a bar of 0.35 and 0.73 for predicting no change, and an error in a value of 0.58 eV, against a bar of 0.17", "least_change_taken_as_resolved": "0.75 eV"}}, "failed": {"barrier for electrons": "an error in a change of 0.83 eV, against a bar of 0.13 and 0.27 for predicting no change"}}, "warnings": "An alloy is one small ordered cell, the interfaces are undoped, and the atoms don't vibrate. Whether a layer could be grown, or would relax its strain, separate or take another structure, is untested. Each bulk layer keeps a centre of inversion, so a ferroelectric is calculated unpolarised. The superlattice's free planes can polarise. In five junctions with a titanate, barring their moves in the plane changed the r²SCAN line-up by up to 0.05 eV. Relaxed in the DFT code's r²SCAN, eleven alloys' lattice constants lay from 0.1% below to 0.8% above the interpolated ones, so an alloy's strains can be out by that much. Two B cations in equal amounts are in rock-salt order, whose gap may be far from a random alloy's. The layers share an AO plane at one interface and a BO₂ plane at the other, and the barriers are the mean of the two. Those planes leave no charge even where the cations' valences differ, so any electron gas is left out.", "definitions": "The barrier for electrons is the second layer's conduction edge less the first's, and that for holes is the first's valence edge less the second's. Of the four methods, the last is the result, and the only one that the check against measurements speaks of. The substrate only sets the lattice in the plane. Strain is positive under tension, against a lattice that in an alloy is interpolated linearly between calculated ones.", "barriers_from_the_first_layer_into_the_second_eV": {"r²SCAN": {"electrons": 0.338, "holes": 0.102}, "HSE06": {"electrons": 0.515, "holes": 0.13}, "dielectric-dependent hybrid": {"electrons": 0.547, "holes": 0.305}, "that hybrid with spin–orbit coupling": {"electrons": 0.563, "holes": 0.315}}, "calculated_alignment": "straddling (type I)", "layers": [{"material": "K₀.₅Ag₀.₅NbO₃", "is_an_ordered_model_of_an_alloy": true, "strains_along_the_cell_vectors_in_the_plane_percent": [0.57, 0.57], "principal_strains_in_the_plane_percent": [0.57, 0.57], "strain_along_the_growth_percent": 0.34, "mean_bonds_A": {"Nb–O": 1.991}, "mean_B_O_B_angles_degrees": {"in the plane": 179.8, "across the plane": 179.8}, "electronic_permittivity_r2scan": 6.21, "share_of_exact_exchange": 0.161, "orbitals_of_the_edges_r2scan": {"valence": {"O 2p": 0.837, "Ag 4d": 0.161}, "conduction": {"Nb 4d": 1.0}}, "gap_eV": {"r²SCAN": 1.851, "HSE06": 2.738, "dielectric-dependent hybrid": 2.741, "that hybrid with spin–orbit coupling": 2.712}, "structure_before_relaxing_A": {"symbols": ["O", "O", "O", "O", "O", "O", "O", "O", "O", "O", "O", "O", "Nb", "Nb", "Nb", "Nb", "K", "Ag", "K", "Ag"], "cell": [[5.635, 0.0, 0.0], [0.0, 5.635, 0.0], [0.0, 0.0, 7.89697]], "positions": [[1.267875, 1.549625, -0.19742], [4.085375, 1.267875, 0.19742], [1.549625, 4.367125, -0.19742], [4.367125, 4.085375, 0.19742], [0.281756, 0.0, 1.974242], [2.535744, 2.8175, 1.974242], [1.267875, 1.549625, 4.145905], [4.085375, 1.267875, 3.751065], [1.549625, 4.367125, 4.145905], [4.367125, 4.085375, 3.751065], [-0.281756, 0.0, 5.922727], [3.099256, 2.8175, 5.922727], [0.0, 0.0, 0.0], [2.8175, 2.8175, 0.0], [0.0, 0.0, 3.948485], [2.8175, 2.8175, 3.948485], [2.8175, 0.0, 1.974242], [0.0, 2.8175, 1.974242], [2.8175, 0.0, 5.922727], [0.0, 2.8175, 5.922727]]}, "structure_after_relaxing_A": {"symbols": ["O", "O", "O", "O", "O", "O", "O", "O", "O", "O", "O", "O", "Nb", "Nb", "Nb", "Nb", "K", "Ag", "K", "Ag"], "cell": [[5.635, 0.0, 0.0], [0.0, 5.635, 0.0], [0.0, 0.0, 7.950868]], "positions": [[1.409076, 1.408423, 7.947976], [4.227241, 1.409739, -0.001844], [1.407759, 4.225261, 7.952712], [4.225924, 4.226577, 0.002892], [0.000609, 0.004001, 1.987717], [2.816621, 2.814705, 1.987717], [1.409076, 1.408423, 3.978326], [4.227241, 1.409739, 3.977278], [1.407759, 4.225261, 3.97359], [4.225924, 4.226577, 3.972542], [5.634391, -0.004001, 5.963151], [2.818379, 2.820295, 5.963151], [-0.0, 0.0, 0.0], [2.8175, 2.8175, 0.0], [-0.0, 0.0, 3.975434], [2.8175, 2.8175, 3.975434], [2.8175, 3e-05, 1.987717], [0.00031, 2.816888, 1.987717], [2.8175, -3e-05, 5.963151], [-0.00031, 2.818112, 5.963151]]}}, {"material": "Ba₀.₅Sr₀.₅Sn₀.₂₅Ti₀.₇₅O₃", "is_an_ordered_model_of_an_alloy": true, "strains_along_the_cell_vectors_in_the_plane_percent": [0.0, 0.0], "principal_strains_in_the_plane_percent": [0.0, 0.0], "strain_along_the_growth_percent": 0.1, "mean_bonds_A": {"Sn–O": 2.045, "Ti–O": 1.976}, "mean_B_O_B_angles_degrees": {"in the plane": 178.2, "across the plane": 180.0}, "electronic_permittivity_r2scan": 5.21, "share_of_exact_exchange": 0.192, "orbitals_of_the_edges_r2scan": {"valence": {"O 2p": 0.997}, "conduction": {"Ti 3d": 0.999}}, "gap_eV": {"r²SCAN": 2.291, "HSE06": 3.383, "dielectric-dependent hybrid": 3.593, "that hybrid with spin–orbit coupling": 3.589}, "structure_before_relaxing_A": {"symbols": ["O", "O", "O", "O", "O", "O", "O", "O", "O", "O", "O", "O", "Sn", "Ti", "Ti", "Ti", "Ba", "Sr", "Ba", "Sr"], "cell": [[5.635, 0.0, 0.0], [0.0, 5.635, 0.0], [0.0, 0.0, 7.969]], "positions": [[1.267875, 1.549625, -0.199227], [4.085375, 1.267875, 0.199227], [1.549625, 4.367125, -0.199227], [4.367125, 4.085375, 0.199227], [0.281747, 0.0, 1.99225], [2.535753, 2.8175, 1.99225], [1.267875, 1.549625, 4.183727], [4.085375, 1.267875, 3.785273], [1.549625, 4.367125, 4.183727], [4.367125, 4.085375, 3.785273], [-0.281747, 0.0, 5.97675], [3.099247, 2.8175, 5.97675], [0.0, 0.0, 0.0], [2.8175, 2.8175, 0.0], [0.0, 0.0, 3.9845], [2.8175, 2.8175, 3.9845], [2.8175, 0.0, 1.99225], [0.0, 2.8175, 1.99225], [2.8175, 0.0, 5.97675], [0.0, 2.8175, 5.97675]]}, "structure_after_relaxing_A": {"symbols": ["O", "O", "O", "O", "O", "O", "O", "O", "O", "O", "O", "O", "Sn", "Ti", "Ti", "Ti", "Ba", "Sr", "Ba", "Sr"], "cell": [[5.635, 0.0, 0.0], [0.0, 5.635, 0.0], [-0.000228, 5.1e-05, 7.977059]], "positions": [[1.418827, 1.467239, 7.976992], [4.212403, 1.46379, 0.000186], [1.422369, 4.171261, 7.976873], [4.215945, 4.167812, 6.7e-05], [5.7e-05, -8e-05, 2.051719], [2.817185, 2.817578, 2.013675], [1.387883, 1.430887, 3.988645], [4.24746, 1.431434, 3.988366], [1.387312, 4.203617, 3.988693], [4.246889, 4.204164, 3.988415], [5.634715, 0.00013, 5.92534], [2.817587, 2.817473, 5.963384], [0.0, 0.0, 0.0], [2.8175, 2.8175, 0.0], [-0.000114, 2.5e-05, 3.98853], [2.817386, 2.817525, 3.98853], [2.817368, 6.4e-05, 2.023221], [-6.4e-05, 2.817445, 2.039019], [2.817404, -1.3e-05, 5.953838], [-0.000164, 2.817606, 5.93804]]}}], "superlattice": {"thicknesses_A": {"Ba₀.₅Sr₀.₅Sn₀.₂₅Ti₀.₇₅O₃": 21.9, "K₀.₅Ag₀.₅NbO₃": 25.8}, "atoms_held": [1, 3, 6, 8, 11, 14, 17, 20, 23, 26, 29, 31, 34, 36, 39, 42, 45, 48, 51, 53, 56, 59, 63, 66, 70, 73, 76, 79, 82, 85, 89, 92, 95, 98, 102, 105, 108, 111, 115, 118], "structure_before_relaxing_A": {"symbols": ["O", "O", "O", "O", "O", "O", "O", "O", "O", "O", "O", "O", "O", "O", "O", "O", "O", "O", "O", "O", "O", "O", "O", "O", "O", "O", "O", "O", "O", "O", "O", "O", "O", "Sn", "Sn", "Sn", "Ti", "Ti", "Ti", "Ti", "Ti", "Ti", "Ti", "Ti", "Ba", "Ba", "Ba", "Sr", "Sr", "Sr", "Ba", "Ba", "Sr", "Sr", "Sr", "O", "O", "O", "O", "O", "O", "O", "O", "O", "O", "O", "O", "O", "O", "O", "O", "O", "O", "O", "O", "O", "O", "O", "O", "O", "O", "O", "O", "O", "O", "O", "O", "O", "O", "O", "O", "O", "O", "O", "Nb", "Nb", "Nb", "Nb", "Nb", "Nb", "Nb", "Nb", "Nb", "Nb", "Nb", "Nb", "Nb", "K", "K", "K", "Ag", "Ag", "Ag", "K", "K", "K", "K", "Ag", "Ag", "Ag"], "cell": [[5.635, 0.0, 0.0], [0.0, 5.635, 0.0], [-0.000627, 0.00014, 47.777233]], "positions": [[1.418428, 1.467328, 47.777166], [1.418827, 1.467239, 7.976992], [1.418599, 1.46729, 15.954051], [4.212175, 1.463841, 7.977245], [4.211947, 1.463892, 15.954304], [1.42197, 4.17135, 47.777047], [1.422369, 4.171261, 7.976873], [1.422141, 4.171312, 15.953932], [4.215717, 4.167863, 7.977126], [4.215489, 4.167914, 15.954185], [5.7e-05, 5.63492, 2.051719], [5.634829, 5.634971, 10.028778], [5.634601, 5.635022, 18.005837], [2.817185, 2.817578, 2.013675], [2.816957, 2.817629, 9.990734], [2.816729, 2.81768, 17.967793], [1.387883, 1.430887, 3.988645], [1.387655, 1.430938, 11.965704], [1.387427, 1.430989, 19.942763], [4.24746, 1.431434, 3.988366], [4.247232, 1.431485, 11.965425], [4.247004, 1.431536, 19.942484], [1.387312, 4.203617, 3.988693], [1.387084, 4.203668, 11.965752], [1.386856, 4.203719, 19.942811], [4.246889, 4.204164, 3.988415], [4.246661, 4.204215, 11.965474], [4.246433, 4.204266, 19.942533], [5.634715, 0.00013, 5.92534], [5.634487, 0.000181, 13.902399], [2.817587, 2.817473, 5.963384], [2.817359, 2.817524, 13.940443], [2.817131, 2.817575, 21.917502], [0.0, 0.0, -0.0], [5.634772, 5.1e-05, 7.977059], [5.634544, 0.000102, 15.954118], [2.817272, 2.817551, 7.977059], [2.817044, 2.817602, 15.954118], [5.634886, 2.5e-05, 3.98853], [5.634658, 7.6e-05, 11.965589], [5.63443, 0.000127, 19.942648], [2.817386, 2.817525, 3.98853], [2.817158, 2.817576, 11.965589], [2.81693, 2.817627, 19.942648], [2.817368, 6.4e-05, 2.023221], [2.81714, 0.000115, 10.00028], [2.816912, 0.000166, 17.977339], [5.634936, 2.817445, 2.039019], [5.634708, 2.817496, 10.016078], [5.63448, 2.817547, 17.993137], [2.817404, 5.634987, 5.953838], [2.817176, 5.635038, 13.930897], [5.634836, 2.817606, 5.93804], [5.634608, 2.817657, 13.915099], [5.63438, 2.817708, 21.892158], [1.408449, 1.408563, 23.921737], [1.408449, 1.408563, 31.872605], [1.408449, 1.408563, 39.823473], [4.226614, 1.409879, 23.922785], [4.226614, 1.409879, 31.873653], [4.226614, 1.409879, 39.824521], [4.226614, 1.409879, 47.775389], [1.407132, 4.225401, 23.926473], [1.407132, 4.225401, 31.877341], [1.407132, 4.225401, 39.828209], [4.225297, 4.226717, 23.927521], [4.225297, 4.226717, 31.878389], [4.225297, 4.226717, 39.829257], [4.225924, 4.226577, 0.002892], [-1.8e-05, 0.004141, 25.912346], [-1.8e-05, 0.004141, 33.863214], [-1.8e-05, 0.004141, 41.814082], [2.815994, 2.814845, 25.912346], [2.815994, 2.814845, 33.863214], [2.815994, 2.814845, 41.814082], [1.408449, 1.408563, 27.902955], [1.408449, 1.408563, 35.853823], [1.408449, 1.408563, 43.804691], [4.226614, 1.409879, 27.901907], [4.226614, 1.409879, 35.852775], [4.226614, 1.409879, 43.803643], [1.407132, 4.225401, 27.898219], [1.407132, 4.225401, 35.849087], [1.407132, 4.225401, 43.799955], [4.225297, 4.226717, 27.897171], [4.225297, 4.226717, 35.848039], [4.225297, 4.226717, 43.798907], [5.633764, 5.631139, 21.936912], [5.633764, 5.631139, 29.88778], [5.633764, 5.631139, 37.838648], [5.633764, 5.631139, 45.789516], [2.817752, 2.820435, 29.88778], [2.817752, 2.820435, 37.838648], [2.817752, 2.820435, 45.789516], [5.634373, 0.00014, 23.924629], [5.634373, 0.00014, 31.875497], [5.634373, 0.00014, 39.826365], [2.816873, 2.81764, 23.924629], [2.816873, 2.81764, 31.875497], [2.816873, 2.81764, 39.826365], [2.8175, 2.8175, 0.0], [5.634373, 0.00014, 27.900063], [5.634373, 0.00014, 35.850931], [5.634373, 0.00014, 43.801799], [2.816873, 2.81764, 27.900063], [2.816873, 2.81764, 35.850931], [2.816873, 2.81764, 43.801799], [2.816873, 0.00017, 25.912346], [2.816873, 0.00017, 33.863214], [2.816873, 0.00017, 41.814082], [-0.000317, 2.817028, 25.912346], [-0.000317, 2.817028, 33.863214], [-0.000317, 2.817028, 41.814082], [2.816873, 0.00011, 21.936912], [2.816873, 0.00011, 29.88778], [2.816873, 5.63511, 37.838648], [2.816873, 5.63511, 45.789516], [5.634063, 2.818252, 29.88778], [5.634063, 2.818252, 37.838648], [5.634063, 2.818252, 45.789516]]}, "structure_after_relaxing_A": {"symbols": ["O", "O", "O", "O", "O", "O", "O", "O", "O", "O", "O", "O", "O", "O", "O", "O", "O", "O", "O", "O", "O", "O", "O", "O", "O", "O", "O", "O", "O", "O", "O", "O", "O", "Sn", "Sn", "Sn", "Ti", "Ti", "Ti", "Ti", "Ti", "Ti", "Ti", "Ti", "Ba", "Ba", "Ba", "Sr", "Sr", "Sr", "Ba", "Ba", "Sr", "Sr", "Sr", "O", "O", "O", "O", "O", "O", "O", "O", "O", "O", "O", "O", "O", "O", "O", "O", "O", "O", "O", "O", "O", "O", "O", "O", "O", "O", "O", "O", "O", "O", "O", "O", "O", "O", "O", "O", "O", "O", "O", "Nb", "Nb", "Nb", "Nb", "Nb", "Nb", "Nb", "Nb", "Nb", "Nb", "Nb", "Nb", "Nb", "K", "K", "K", "Ag", "Ag", "Ag", "K", "K", "K", "K", "Ag", "Ag", "Ag"], "cell": [[5.635, 0.0, 0.0], [0.0, 5.635, 0.0], [-0.000627, 0.00014, 47.777233]], "positions": [[1.419439, 1.445657, 47.874768], [1.418827, 1.467239, 7.976992], [1.421074, 1.465736, 15.960391], [4.212175, 1.463841, 7.977245], [4.212302, 1.464625, 15.959367], [1.422165, 4.187601, 47.841241], [1.422369, 4.171261, 7.976873], [1.423142, 4.168707, 15.952031], [4.215717, 4.167863, 7.977126], [4.212472, 4.167678, 15.951027], [0.01323, 5.616327, 2.06258], [5.634829, 5.634971, 10.028778], [5.633722, 5.583691, 18.017056], [2.84031, 2.826642, 2.044629], [2.816957, 2.817629, 9.990734], [2.818935, 2.809079, 17.974402], [1.425912, 1.443319, 4.003189], [1.387655, 1.430938, 11.965704], [1.358893, 1.392607, 19.950032], [4.287507, 1.416863, 4.000145], [4.247232, 1.431485, 11.965425], [4.275302, 1.392375, 19.95405], [1.424592, 4.186109, 4.013648], [1.387084, 4.203668, 11.965752], [1.392143, 4.133483, 19.950569], [4.286216, 4.213008, 4.01105], [4.246661, 4.204215, 11.965474], [4.240369, 4.134805, 19.9536], [5.649044, 0.002967, 5.934121], [5.634487, 0.000181, 13.902399], [2.843499, 2.813805, 5.978682], [2.817359, 2.817524, 13.940443], [2.813345, 2.809339, 21.955847], [-0.003503, -0.004589, -0.021741], [5.634772, 5.1e-05, 7.977059], [5.634762, 0.002293, 15.964745], [2.817272, 2.817551, 7.977059], [2.817595, 2.822012, 15.941945], [5.538587, -0.003586, 3.990331], [5.634658, 7.6e-05, 11.965589], [5.634871, 0.118666, 19.965489], [2.712474, 2.816291, 4.016442], [2.817158, 2.817576, 11.965589], [2.816232, 2.928013, 19.909072], [2.796543, -0.004145, 2.057622], [2.81714, 0.000115, 10.00028], [2.817154, 0.02754, 18.009016], [5.588272, 2.81585, 2.069093], [5.634708, 2.817496, 10.016078], [5.634655, 2.860527, 17.992789], [2.798544, 5.634327, 5.970722], [2.817176, 5.635038, 13.930897], [5.588492, 2.815716, 5.959133], [5.634608, 2.817657, 13.915099], [5.630212, 2.82456, 21.810615], [1.368406, 1.465393, 23.893667], [1.408449, 1.408563, 31.872605], [1.430491, 1.369365, 39.825952], [4.245842, 1.443767, 23.876584], [4.226614, 1.409879, 31.873653], [4.223012, 1.390648, 39.827131], [4.208122, 1.441284, 47.875532], [1.40751, 4.242354, 23.896671], [1.407132, 4.225401, 31.877341], [1.386517, 4.18263, 39.813679], [4.242223, 4.22791, 23.884243], [4.225297, 4.226717, 31.878389], [4.221701, 4.205335, 39.814863], [4.212592, 4.185236, 0.065791], [-0.002489, 0.028138, 25.900398], [-1.8e-05, 0.004141, 33.863214], [6.2e-05, -0.023249, 41.801125], [2.860646, 2.81305, 25.913577], [2.815994, 2.814845, 33.863214], [2.8156, 2.829348, 41.800317], [1.421235, 1.40633, 27.897207], [1.408449, 1.408563, 35.853823], [1.405431, 1.434115, 43.760656], [4.238214, 1.396833, 27.90901], [4.226614, 1.409879, 35.852775], [4.228195, 1.433393, 43.758656], [1.440165, 4.243875, 27.886721], [1.407132, 4.225401, 35.849087], [1.422411, 4.243663, 43.801693], [4.264701, 4.207272, 27.893673], [4.225297, 4.226717, 35.848039], [4.213301, 4.242539, 43.801047], [5.641397, 5.620873, 21.947165], [5.641045, 5.629881, 29.888787], [5.633764, 5.631139, 37.838648], [5.634913, 5.710521, 45.731306], [2.84276, 2.822194, 29.884861], [2.817752, 2.820435, 37.838648], [2.818729, 2.796429, 45.784773], [5.623137, -0.092467, 23.916879], [5.634373, 0.00014, 31.875497], [5.636687, 0.129839, 39.832156], [2.80321, 2.725994, 23.885302], [2.816873, 2.81764, 31.875497], [2.816682, 2.936803, 39.807755], [2.811878, 2.810914, -0.05018], [5.503405, -0.00756, 27.901553], [5.634373, 0.00014, 35.850931], [5.634283, -0.143821, 43.807288], [2.670499, 2.813035, 27.883611], [2.816873, 2.81764, 35.850931], [2.816116, 2.688757, 43.753834], [2.781015, -0.024326, 25.897006], [2.816873, 0.00017, 33.863214], [2.81754, -0.008557, 41.801196], [-0.097474, 2.761516, 25.943382], [-0.000317, 2.817028, 33.863214], [-0.00213, 2.819839, 41.796724], [2.814875, -0.006763, 21.859397], [2.784405, -0.001411, 29.893491], [2.816873, 5.63511, 37.838648], [2.816602, 5.598918, 45.779651], [5.55639, 2.812208, 29.914565], [5.634063, 2.818252, 37.838648], [5.628377, 2.723603, 45.761303]]}}, "run_times": ["r²SCAN relaxation of a strained layer in the DFT code, 4 runs (20 atoms): 37 to 54 s each on 16 vCPUs (AMD EPYC, Intel Xeon).", "r²SCAN bands and permittivity of a strained layer in the DFT code, 2 runs (20 atoms): 145 to 163 s each on 16 vCPUs (Intel Xeon).", "r²SCAN, HSE06, dielectric-dependent hybrid and spin–orbit levels of a strained layer in the DFT code, 2 runs (20 atoms): 260 to 508 s each on 16 vCPUs (Intel Xeon).", "r²SCAN relaxation of the superlattice (120 atoms): 561 s on 16 vCPUs (Intel Xeon)."]}